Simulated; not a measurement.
{"formula": "La2O2S", "space_group": "P-3m1", "property": "thermal expansion", "method": {"name": "the quasi-harmonic approximation to first order (Grüneisen's relation), by finite displacements in r²SCAN", "program": "The DFT code for the forces and stresses, with our own scripts for the phonons and their sums", "known_error": "In our test of r²SCAN on 31 insulators without moments, mostly simple and all bonded in three dimensions, the mean coefficient near 300 K was typically 9% from the measured one, and nine in ten were within 20%, while the seven whose axes were compared, all uniaxial, were typically 1 × 10⁻⁶/K off along an axis and 4 at worst, which a crystal that expands more may exceed."}, "notes": ["The phonons are frozen waves at 4 special wavevectors, in supercells of up to 20 atoms, with the crystal pulled and pushed by up to 0.8%.", "The modes and the stiffness are kept as at 0 K, so above 300 K a real crystal's coefficient usually rises further than these do.", "The full quasi-harmonic approximation, which lets the crystal soften as it swells and here, as a simplification, takes each frequency as a straight line in the strain, tends to overshoot in insulators.", "The middle third of the modes may mix unlike ones, so its mean frequency may be that of none of them.", "The listed modes are at the volume of 0 K, and their Grüneisen parameters are for pressure from all sides. A single mode's is less sure than a group's, above all at a low frequency.", "Left out are defects, melting and other changes of phase, and any anharmonicity beyond the modes' shift with strain.", "A mean coefficient is over the directions, and at one temperature unless a range is named. The bulk moduli are Reuss's bound. Those at 0 and 300 K are the static lattice's at those temperatures' volumes, so they have only the softening that comes from swelling. The modes are grouped by frequency, and their Grüneisen parameters are weighted by heat capacity. Those, the thermal pressures and any compliances are at the volume of 0 K with zero-point motion, and the mean coefficient is the thermal pressure over three times the modulus there.", "Wavevectors q are in the reciprocal axes of the conventional cell.", "The remaining notes are on the crystal's structure and ground state.", "The gap in r²SCAN is typically 20 to 30% too narrow, by our tests."], "values": {"mean_linear_expansion_at_300_K_1e-6_per_K": 9.4, "expansion_by_axis_at_300_K_1e-6_per_K": {"a": 9.1, "b": 9.1, "c": 10.0}, "thermal_pressure_by_axis_at_300_K_MPa_per_K": {"a": 2.9, "b": 2.9, "c": 2.9}, "compliances_at_0_K_per_TPa": {"S11 + S12": 5.53, "S13": -2.36, "S33": 8.17}, "mean_linear_expansion_by_temperature_1e-6_per_K": {"100 K": 5.2, "200 K": 8.4, "300 K": 9.4, "400 K": 9.8, "500 K": 10.0, "700 K": 10.2, "1000 K": 10.3, "1300 K": 10.4}, "mean_linear_expansion_from_300_to_1000_K_1e-6_per_K": 10.1, "fully_quasi_harmonic_expansion_at_300_K_1e-6_per_K": 9.8, "mean_gruneisen_parameter_at_300_K": 1.57, "mean_frequency_by_third_of_the_modes_cm-1": {"lowest": 116, "middle": 210, "highest": 375}, "gruneisen_parameter_by_third_of_the_modes": {"lowest": 1.4, "middle": 2.2, "highest": 1.1}, "part_of_mean_expansion_by_third_of_the_modes_1e-6_per_K": {"lowest": 3.0, "middle": 4.5, "highest": 1.9}, "thermal_pressure_at_300_K_MPa_per_K": 2.9, "zero_point_swelling_percent_of_volume": 0.5, "volume_at_300_K_Å3_per_atom": 20.07, "density_at_300_K_g_per_cm3": 5.66, "static_bulk_modulus_GPa": 104, "bulk_modulus_at_0_K_GPa": 102, "bulk_modulus_at_300_K_GPa": 100, "heat_capacity_at_constant_pressure_at_300_K_J_per_K_mol_atoms": 22.4, "specific_heat_at_300_K_J_per_g_K": 0.328, "calculated_wavevectors": [{"at": "q = (1/4, 0, 0)", "percent_of_zone": 25.0, "modes_as_cm-1_and_gruneisen_parameter": [[62, 0.6], [71, 1.6], [111, 1.6], [116, 1.8], [146, 1.6], [178, 0.87], [191, 2.41], [209, 2.75], [215, 2.02], [267, 2.43], [300, 1.29], [344, 1.43], [352, 0.88], [434, 0.91], [465, 1.02]]}, {"at": "q = (1/4, 0, 1/2)", "percent_of_zone": 25.0, "modes_as_cm-1_and_gruneisen_parameter": [[76, 1.0], [86, 0.6], [98, 1.3], [103, 1.5], [155, 1.8], [172, 1.17], [190, 2.42], [201, 2.19], [206, 2.88], [267, 2.47], [306, 1.29], [338, 1.05], [344, 1.42], [428, 0.97], [479, 0.8]]}, {"at": "q = (1/4, 1/4, 0)", "percent_of_zone": 25.0, "modes_as_cm-1_and_gruneisen_parameter": [[101, 0.9], [110, 1.4], [122, 1.5], [151, 1.8], [168, 1.8], [178, 1.35], [203, 1.98], [207, 1.93], [211, 2.84], [248, 2.56], [286, 1.21], [313, 1.17], [360, 1.13], [449, 0.99], [450, 0.94]]}, {"at": "q = (1/4, 1/4, 1/2)", "percent_of_zone": 25.0, "modes_as_cm-1_and_gruneisen_parameter": [[101, 1.1], [113, 1.6], [122, 1.0], [133, 1.8], [180, 1.19], [183, 1.84], [198, 2.23], [207, 1.84], [213, 2.61], [244, 2.77], [288, 1.17], [308, 1.22], [359, 1.16], [445, 0.99], [457, 0.92]]}]}, "measured": ["Measured: density 5730 kg/m³.", "Measured: density 5.75 g/cm³ (hexagonal).", "Measured: linear thermal expansion coefficient 3 10⁻⁶/K (hexagonal, single crystal, in the basal plane).", "Measured: linear thermal expansion coefficient 6 10⁻⁶/K (hexagonal, single crystal, along c).", "Measured: volume 19.70 Å³/atom (diffraction)."], "structure": {"cell": {"a": 4.059, "c": 6.963}, "sites": [["La", "2d", "1/3", "2/3", 0.2807], ["O", "2d", "1/3", "2/3", 0.6277], ["S", "1a", 0, 0, 0]], "relaxed_in": "r²SCAN", "starting_structure": "a measured one from the Crystallography Open Database"}, "ground_state": {"method": "r²SCAN", "program": "dft", "energy_above_hull_meV_per_atom": 0, "magnetic_order": "none"}, "notes_on_the_results": {"notes": ["As a check, another set that samples the zone more coarsely (4 special wavevectors, in supercells of up to 20 atoms) gives a mean coefficient of 9.3 × 10⁻⁶/K and a mean Grüneisen parameter of 1.55, both at 300 K. Along an axis the two sets' coefficients differ by up to 0.3 × 10⁻⁶/K. Both sets were chosen by the learned potentials PET-MAD and PET-OMat, which give 10.6 and 10.8 × 10⁻⁶/K for the mean coefficient at 300 K, on structures that the potentials relaxed and DFT didn't.", "In the coarser set of wavevectors, the Grüneisen parameters of the groups of modes differ by up to 0.09, and their mean frequencies by up to 3%.", "No mode at these wavevectors has a negative Grüneisen parameter.", "In DFT the crystal has no imaginary mode at the wavevectors that were calculated for these numbers, near the volume that zero-point motion gives it. It is stable throughout the zone in the learned potentials PET-MAD and PET-OMat, on structures that the potentials relaxed and DFT didn't.", "A separate calculation of its harmonic spectrum, by frozen waves, found no imaginary mode at its own wavevectors."]}, "run_times": {"this_property": ["The learned potential PET-MAD, relaxation, and quasi-harmonic phonons in supercells (5-atom unit cell): 39 s on 4 vCPUs (AMD EPYC).", "The learned potential PET-OMat, relaxation, and quasi-harmonic phonons in supercells (5-atom unit cell): 25 s on 4 vCPUs (AMD EPYC).", "r²SCAN single point, 70 runs: from 5 s (5 atoms, 288 k-points) to 2.3 min (10 atoms, 96 k-points) on 4 vCPUs (Intel Xeon), summing to 54 min.", "r²SCAN single point, 56 runs (20 atoms): from 11 s to 83 s (both of those: 40 k-points) on 16 vCPUs (Intel Xeon), summing to 24 min.", "Together these used 10 vCPU-hours."]}}